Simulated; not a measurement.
{"series": "The ions of M(CO)2(PMe3), in the gas", "what_changes": "the central atom, M", "about": "These values are gathered from the members' own records, and the series may have further members that aren't given here. A pair of members is compared in the methods that have both. The methods disagree on it if two put it in opposite orders, each by more than any stated margin, and it's otherwise too close to tell if one is within that margin. Signs are counted likewise. A percentage is null where the mean size is within the margin. Agreement between methods doesn't show that they're right.", "quantities": [{"quantity": "the vertical ionisation energy, in eV", "methods_and_checks": ["Single points in PySCF, in a triple-zeta basis with diffuse functions (quadruple zeta for CCSD(T)), on ωB97X-D3(BJ) structures, with a shared spin–orbit shift and, unless the value is vertical, zero-point energy. A member may never have been made. The check that follows covers only the members that are marked as within it. On 24 measured vertical ionisation energies of transition metals' compounds (d⁰ and d¹⁰ halides and oxides, metallocenes and two carbonyls), ωB97M-V is off by a mean of 0.22 eV (2.3%), which passes the limit of 5% that was set beforehand, as do its trends."], "members": [{"member": "Mo(CO)2(PMe3)", "ωB97M-V": 6.74, "PBE0-D3(BJ)": 6.84, "r²SCAN-D4": 6.85, "B2GP-PLYP-D3(BJ)": 7.08}, {"member": "Ru(CO)2(PMe3)", "ωB97M-V": 6.33, "PBE0-D3(BJ)": 6.39, "r²SCAN-D4": 6.47, "B2GP-PLYP-D3(BJ)": 6.79}, {"member": "Ni(CO)2(PMe3)", "note": "The double hybrid lies 1.27 eV outside the other functionals' range for this value. Either side may be wrong, as where one determinant describes a species badly.", "ωB97M-V": 7.08, "PBE0-D3(BJ)": 7.15, "r²SCAN-D4": 7.56, "B2GP-PLYP-D3(BJ)": 8.83}, {"member": "Pt(CO)2(PMe3)", "ωB97M-V": 7.74, "PBE0-D3(BJ)": 7.71, "r²SCAN-D4": 7.69, "B2GP-PLYP-D3(BJ)": 7.85}], "agreement": {"margin": 0.05, "all methods": {"on_each_member's_sign": {"agree": 4, "disagree": 0}, "on_each_pair's_order": {"agree": 5, "disagree": 1}}, "PBE0-D3(BJ) against ωB97M-V": {"on_each_member's_sign": {"agree": 4, "disagree": 0}, "on_each_pair's_order": {"agree": 6, "disagree": 0}, "mean_difference": 0.05, "mean_absolute_difference_as_percent_of_the_mean_size": 0.9, "mean_absolute_difference_in_changes_between_members_as_percent_of_their_mean_size": 8.8}, "r²SCAN-D4 against ωB97M-V": {"on_each_member's_sign": {"agree": 4, "disagree": 0}, "on_each_pair's_order": {"agree": 6, "disagree": 0}, "mean_difference": 0.17, "mean_absolute_difference_as_percent_of_the_mean_size": 2.8, "mean_absolute_difference_in_changes_between_members_as_percent_of_their_mean_size": 35.4}, "B2GP-PLYP-D3(BJ) against ωB97M-V": {"on_each_member's_sign": {"agree": 4, "disagree": 0}, "on_each_pair's_order": {"agree": 5, "disagree": 1}, "mean_difference": 0.665, "mean_absolute_difference_as_percent_of_the_mean_size": 9.5, "mean_absolute_difference_in_changes_between_members_as_percent_of_their_mean_size": 110.3}}}, {"quantity": "the adiabatic ionisation energy, in eV", "methods_and_checks": ["Single points in PySCF, in a triple-zeta basis with diffuse functions (quadruple zeta for CCSD(T)), on ωB97X-D3(BJ) structures, with a shared spin–orbit shift and, unless the value is vertical, zero-point energy. A member may never have been made. Each ion has the lowest form that any start reached. Other isomers weren't searched for, and may lie lower. The check that follows covers only the members that are marked as within it. On 23 measured adiabatic ionisation energies of transition metals' compounds (small oxides, carbonyls, Cp compounds and three monofluorides), ωB97M-V is off by a mean of 0.22 eV (2.9%), which passes the limit of 5% that was set beforehand, as do its trends."], "members": [{"member": "Mo(CO)2(PMe3)", "ωB97M-V": 6.34, "PBE0-D3(BJ)": 6.52, "r²SCAN-D4": 6.6, "B2GP-PLYP-D3(BJ)": 6.79}, {"member": "Ru(CO)2(PMe3)", "ωB97M-V": 6.08, "PBE0-D3(BJ)": 6.22, "r²SCAN-D4": 6.35, "B2GP-PLYP-D3(BJ)": 6.67}, {"member": "Ni(CO)2(PMe3)", "note": "The double hybrid lies 1.12 eV outside the other functionals' range for this value. Either side may be wrong, as where one determinant describes a species badly.", "ωB97M-V": 6.41, "PBE0-D3(BJ)": 6.56, "r²SCAN-D4": 7.2, "B2GP-PLYP-D3(BJ)": 8.33}, {"member": "Pt(CO)2(PMe3)", "ωB97M-V": 6.92, "PBE0-D3(BJ)": 6.92, "r²SCAN-D4": 6.96, "B2GP-PLYP-D3(BJ)": 7.06}], "agreement": {"margin": 0.05, "all methods": {"on_each_member's_sign": {"agree": 4, "disagree": 0}, "on_each_pair's_order": {"agree": 4, "disagree": 1, "too_close_to_tell": 1}}, "PBE0-D3(BJ) against ωB97M-V": {"on_each_member's_sign": {"agree": 4, "disagree": 0}, "on_each_pair's_order": {"agree": 5, "disagree": 0, "too_close_to_tell": 1}, "mean_difference": 0.117, "mean_absolute_difference_as_percent_of_the_mean_size": 1.8, "mean_absolute_difference_in_changes_between_members_as_percent_of_their_mean_size": 21.2}, "r²SCAN-D4 against ωB97M-V": {"on_each_member's_sign": {"agree": 4, "disagree": 0}, "on_each_pair's_order": {"agree": 5, "disagree": 1}, "mean_difference": 0.34, "mean_absolute_difference_as_percent_of_the_mean_size": 5.3, "mean_absolute_difference_in_changes_between_members_as_percent_of_their_mean_size": 87.3}, "B2GP-PLYP-D3(BJ) against ωB97M-V": {"on_each_member's_sign": {"agree": 4, "disagree": 0}, "on_each_pair's_order": {"agree": 5, "disagree": 1}, "mean_difference": 0.775, "mean_absolute_difference_as_percent_of_the_mean_size": 12.0, "mean_absolute_difference_in_changes_between_members_as_percent_of_their_mean_size": 211.6}}}, {"quantity": "the adiabatic electron affinity, in eV", "methods_and_checks": ["Single points in PySCF, in a triple-zeta basis with diffuse functions (quadruple zeta for CCSD(T)), on ωB97X-D3(BJ) structures, with a shared spin–orbit shift and, unless the value is vertical, zero-point energy. A member may never have been made. Each ion has the lowest form that any start reached. Other isomers weren't searched for, and may lie lower. The check that follows covers only the members that are marked as within it. On 36 measured adiabatic electron affinities of transition metals' compounds (mostly oxides and carbonyls, with only two halides), ωB97M-V is off by a mean of 0.20 eV (9.8%), which passes the limit of 12% that was set beforehand, as do its trends."], "members": [{"member": "Mo(CO)2(PMe3)", "ωB97M-V": 0.69, "PBE0-D3(BJ)": 0.84, "r²SCAN-D4": 0.91, "B2GP-PLYP-D3(BJ)": 0.9}, {"member": "Ru(CO)2(PMe3)", "ωB97M-V": 0.89, "PBE0-D3(BJ)": 1.07, "r²SCAN-D4": 1.27, "B2GP-PLYP-D3(BJ)": 1.22}, {"member": "Ni(CO)2(PMe3)", "note": "The double hybrid lies 1.12 eV outside the other functionals' range for this value. Either side may be wrong, as where one determinant describes a species badly. In the reference determinant of B2GP-PLYP-D3(BJ), Ni(CO)2(PMe3)⁻ is a mixture of spins (⟨S²⟩ is 1.21, against 0.75 for a pure doublet), which makes B2GP-PLYP-D3(BJ) less sure.", "ωB97M-V": 0.26, "PBE0-D3(BJ)": 0.47, "r²SCAN-D4": 0.69, "B2GP-PLYP-D3(BJ)": -0.86}, {"member": "Pt(CO)2(PMe3)", "ωB97M-V": 0.44, "PBE0-D3(BJ)": 0.64, "r²SCAN-D4": 0.79, "B2GP-PLYP-D3(BJ)": 0.59}], "agreement": {"margin": 0.05, "all methods": {"on_each_member's_sign": {"agree": 3, "disagree": 1}, "on_each_pair's_order": {"agree": 6, "disagree": 0}}, "PBE0-D3(BJ) against ωB97M-V": {"on_each_member's_sign": {"agree": 4, "disagree": 0}, "on_each_pair's_order": {"agree": 6, "disagree": 0}, "mean_difference": 0.185, "mean_absolute_difference_as_percent_of_the_mean_size": 32.5, "mean_absolute_difference_in_changes_between_members_as_percent_of_their_mean_size": 9.3}, "r²SCAN-D4 against ωB97M-V": {"on_each_member's_sign": {"agree": 4, "disagree": 0}, "on_each_pair's_order": {"agree": 6, "disagree": 0}, "mean_difference": 0.345, "mean_absolute_difference_as_percent_of_the_mean_size": 60.5, "mean_absolute_difference_in_changes_between_members_as_percent_of_their_mean_size": 30.8}, "B2GP-PLYP-D3(BJ) against ωB97M-V": {"on_each_member's_sign": {"agree": 3, "disagree": 1}, "on_each_pair's_order": {"agree": 6, "disagree": 0}, "mean_difference": -0.108, "mean_absolute_difference_as_percent_of_the_mean_size": 79.4, "mean_absolute_difference_in_changes_between_members_as_percent_of_their_mean_size": 206.1}}}, {"quantity": "the peak of the total cross section for ionisation by electrons, in Å²", "methods_and_checks": ["The binary-encounter-Bethe (BEB) model, on PySCF's Hartree–Fock orbitals with its threshold moved to DFT's ionisation energy, or on G₀W₀'s levels from ωB97X-D3(BJ). Both have core potentials beyond Ne. On 1 measured peak cross section of a transition metal's compound, BEB on Hartree–Fock's levels is off by 0.30 Å² (2.0%), but that is too few to judge."], "members": [{"member": "Mo(CO)2(PMe3)", "BEB on Hartree–Fock's levels": 24.9, "BEB on G₀W₀'s levels": 28.4}, {"member": "Ru(CO)2(PMe3)", "BEB on Hartree–Fock's levels": 23.8, "BEB on G₀W₀'s levels": 27.8}, {"member": "Ni(CO)2(PMe3)", "BEB on Hartree–Fock's levels": 19.9, "BEB on G₀W₀'s levels": 23.8}, {"member": "Pt(CO)2(PMe3)", "BEB on Hartree–Fock's levels": 23.0, "BEB on G₀W₀'s levels": 27.1}], "agreement": {"BEB on G₀W₀'s levels against BEB on Hartree–Fock's levels": {"on_each_member's_sign": {"agree": 4, "disagree": 0}, "on_each_pair's_order": {"agree": 6, "disagree": 0}, "mean_difference": 3.88, "mean_absolute_difference_as_percent_of_the_mean_size": 16.9, "mean_absolute_difference_in_changes_between_members_as_percent_of_their_mean_size": 12.0}}}, {"quantity": "the mean static electronic polarisability, in Å³", "methods_and_checks": ["ωB97M-V without its VV10 term, in PySCF, with all electrons in x2c-TZVPPall and diffuse functions. The polarisability is the electronic part alone, from the dipole in small static fields. The check that follows covers only the members that are marked as within it. On 16 measured polarisabilities (of hydrides, halides, three metallocenes and OsO4), ωB97M-V is off by a mean of 0.31 Å³ (3.6%), which passes the limit of 6% that was set beforehand, as do its trends."], "members": [{"member": "Mo(CO)2(PMe3)", "ωB97M-V": 20.4}, {"member": "Ru(CO)2(PMe3)", "ωB97M-V": 21.1}, {"member": "Ni(CO)2(PMe3)", "ωB97M-V": 18.6}, {"member": "Pt(CO)2(PMe3)", "ωB97M-V": 19.9}]}]}